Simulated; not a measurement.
{"formula": "VPd6Ga", "space_group": "P4/mmm", "property": "magnetocrystalline anisotropy and orbital moments", "method": {"name": "r²SCAN with spin–orbit coupling, in the projected form, by second variation, summed by tetrahedra", "program": "dft", "known_error": "On 20 ferromagnetic metals in our tests, given their measured structures and orders, it had the measured easy direction for 16 and the anisotropy constant within a factor of two for 10, but another order can reverse its sign. r²SCAN has no unique form for spins that can tilt. On 60 random magnets with small cells, in the DFT code but with smearing, older PAW data and coarser k-meshes, the spin–orbit part in its multicollinear form, which we trust less, differed from the projected form's by a median of 21%, and had the other sign for 6. In the projected form, second variation came within 10% of self-consistent runs for 56 of the 58 of those that had both."}, "notes": ["In the calculated order, spins are opposed in all of the V–V pairs at 3.88 Å and in none at 5.48 Å. The real crystal's pattern can be another.", "The anisotropy is for 0 K, and includes the dipolar energy. We haven't tested the orbital moments against measurements.", "The remaining notes are on the crystal's structure and ground state.", "r²SCAN can give a metal moments that are too large, or that the real one lacks, and can choose the wrong order."], "values": {"anisotropy_constant_MJ_per_m3": 0.023, "anisotropy_energy_meV_per_magnetic_atom": 0.016, "easy_axis": "c", "direction_is_clear_of_the_k_point_error": false, "orbital_moments_μB": {"spins along c": {"V": 0.012}, "spins along a": {"V": 0.012}}}, "structure": {"cell": {"a": 3.878, "c": 7.761}, "sites": [["V", "1a", 0, 0, 0], ["Pd", "1c", 0.5, 0.5, 0], ["Pd", "1d", 0.5, 0.5, 0.5], ["Pd", "4i", 0, 0.5, 0.2474], ["Ga", "1b", 0, 0, 0.5]], "relaxed_in": "r²SCAN", "starting_structure": "a calculated one from the Alexandria database"}, "ground_state": {"method": "r²SCAN", "program": "dft", "energy_above_hull_meV_per_atom": 1, "magnetic_order": "antiferromagnetic"}, "notes_on_the_results": {"notes": ["Spin–orbit coupling is added to the collinear state by second variation. In r²SCAN the spin moments within atomic spheres are V ±1.57 μB.", "The easy axis comes out as c. Spins at right angles to it, along a, cost 0.0165 meV per magnetic atom more, so K = 0.0226 MJ/m³, to within about 0.0160 from the k-points and how they are summed. K is too near its error, so which direction is easier isn't settled.", "In meV per magnetic atom, the energy along a less that along c is made of +0.0033 from spin–orbit coupling in second variation with smearing, +0.0082 from removing the smearing and +0.0050 from the dipolar fields between the atoms (without a sample's shape). Half the change in each element's spin–orbit energy is V +0.0016, Pd −0.0072, Ga −0.0015. That splits what two elements cause together equally between them, and would add up to the first part if second order were exact. Here the shares add up to −0.0072, which is far from it, so they are at best a rough guide to which element causes the anisotropy.", "Orbital moments are means over a site's atoms, projected on orthogonalised (Löwdin) atomic orbitals, in second variation, and positive where parallel to the atom's spin.", "The dipolar part is summed over the spin density of the run without spin–orbit coupling. It leaves out each atom's field on itself, taking an atom to be all the points that lie nearest to it. With touching spheres as the atoms, it would be +0.0052 meV per magnetic atom, in place of +0.0050.", "In its projected form, r²SCAN sees the spin density only along the direction that is being tested, so a tilt of the spins away from that direction has no exchange field.", "By the DFT code's own check, second variation's spin–orbit part may be off even in sign, through terms of higher order in the coupling or too coarse a k-mesh.", "The finest k-mesh has 1,944 points. The directions' energies are summed on it by tetrahedra, which have no smearing but converge more slowly with the k-mesh. The density, the spin and orbital moments and the elements' shares have a Gaussian smearing of 0.1 eV. The PAW data and the cutoff, of 429 eV, are the defaults of the DFT code."]}, "run_times": {"this_property": ["r²SCAN single point (16 atoms, 243 k-points, spin-polarised): 39 s on 8 vCPUs (Intel Xeon).", "NumPy and SciPy, dipolar sum over the spin density: 10 s on 8 vCPUs (Intel Xeon).", "r²SCAN single point with force-theorem magnetic anisotropy, continued from the converged state (16 atoms, 243 k-points, 1,944-point k-mesh for the non-self-consistent bands, spin-polarised): 7.2 min on 8 vCPUs (Intel Xeon).", "Together these used 64 vCPU-minutes."]}}